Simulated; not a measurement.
{"formula": "KAg11V4O16", "space_group": "Pbca", "property": "the band gap in LAK, TASK, mTASK or HLE17, semilocal stand-ins for a hybrid", "method": {"name": "a meta-GGA made for gaps, starting from the crystal as relaxed in r²SCAN", "program": "VASP 6.6.1", "settings": {"functional": "mTASK"}, "run_in": "mTASK", "in_general": "Each meta-GGA is self-consistent on the ground state's structure and magnetic order, without spin–orbit coupling. Against measured gaps, our mean signed errors for s–p semiconductors and for insulators over 4.5 eV were: TASK +0.1 and −0.5 eV, mTASK +0.4 and +0.5, LAK −0.2 and −2.4, HLE17 −0.3 and −1.7, and r²SCAN −0.6 and −2.5. All were low for oxides with empty d shells, and TASK averaged −0.7 in oxides and fluorides. VASP gives the levels, and our own scripts find the band edges. Any check in GPAW calls Libxc through a wrapper of our own for LAK and HLE17, and makes some of its PAW files afresh."}, "values": {"band_gap_in_mTASK_in_eV": 1.74, "excess_of_the_least_direct_gap_over_the_band_gap_in_mTASK_in_eV": 0}, "structure": {"cell": {"a": 10.421, "b": 16.594, "c": 10.612}, "sites": [["K", "4a", 0, 0, 0], ["Ag", "4b", 0, 0, 0.5], ["Ag", "8c", 0.0245, 0.1365, 0.276], ["Ag", "8c", 0.0307, 0.6348, 0.7913], ["Ag", "8c", 0.2106, 0.625, 0.9903], ["Ag", "8c", 0.2113, 0.1227, 0.4732], ["Ag", "8c", 0.2459, 0.2441, 0.7611], ["V", "8c", 0, 0.231, 0.9837], ["V", "8c", 0.2401, 0.003, 0.7346], ["O", "8c", 0.0825, 0.6667, 0.4237], ["O", "8c", 0.0804, 0.0005, 0.6851], ["O", "8c", 0.089, 0.2066, 0.5826], ["O", "8c", 0.1042, 0.1786, 0.8884], ["O", "8c", 0.106, 0.714, 0.1145], ["O", "8c", 0.181, 0.0797, 0.1761], ["O", "8c", 0.1869, 0.5876, 0.6762], ["O", "8c", 0.2429, 0.0032, 0.8969]], "relaxed_in": "r²SCAN", "starting_structure": "a measured one from the Crystallography Open Database"}, "notes_on_the_results": {"notes": ["Band gap in mTASK, by VASP, on the structure that r²SCAN gave: 1.74 eV, direct, at a point near k = (0, 0.33, 0). Here k is in the reciprocal axes of the conventional cell.", "Band gap in r²SCAN itself, by our DFT code in the ground state: 1.17 eV, direct, at a point near k = (0, 0.33, 0)."]}, "run_times": {"this_calculation": ["VASP, mTASK ground state and band-edge search (128 atoms, 8 k-points): 12 h on 60 vCPUs (AMD EPYC)."]}}